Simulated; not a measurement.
{"formula": "Ag6W3O8(TeO3)4", "space_group": "C2/c", "property": "orbital make-up of the electronic states", "method": {"name": "r²SCAN, with Löwdin's projections of the states", "program": "our DFT code", "known_error": "In our tests on 61 crystals, our DFT code and VASP agreed within 0.05 eV on a centre and 1 point on a share nine times in ten, but another choice of orbitals often changes a share by 10 to 60% of itself, and typically moves a centre by 0.1 eV, or by 0.3 for an early metal's d and 0.7 for a metal's p."}, "notes": ["Our DFT code projects the states on free atoms' orbitals, made orthogonal by Löwdin's method, and our own script averages over energy, so counts and shares are approximate.", "A shell's centre is the mean energy of the middle 80% of its filled states, over all its element's atoms, and its marks are the means around their 10% and 90% points. Its count includes its share of the bonds, so a formally empty shell has one too.", "What a shell has below the lowest energy that is counted, as in the 2s bands of N, O and F, is left out, so its count can be short.", "Energies are from the valence-band top, and states are counted down to −12 eV, or −17 for Te 5s. A shell may have gaps between its marks, so its centre is a mean and needn't be a level. Weight in a distant band can pull a mark far out, and the centre too.", "The shares of the highest filled and the lowest empty state are means over any states that are degenerate with them. Those within 0.3 eV can differ, since a flatter band nearby can outweigh that state.", "The rest of the states lies in shells that aren't named, such as most elements' outer s, or in no orbital, as between the atoms. Most metals' empty p shells aren't projected on, so their neighbours' counts and shares take in part of that weight.", "These states are calculated without spin–orbit coupling, which would split Te 5p and W 5d.", "The remaining notes are on the crystal's structure and ground state.", "r²SCAN puts Cu's and Ag's filled d levels too high, so such a compound's gap is typically 0.8 to 1.5 eV too narrow, and can close.", "With spin–orbit coupling a gap in r²SCAN is usually too narrow, so it needn't be nearer the real one than the gap without."], "caution": "The crystal's structure or ground state is in some doubt; see the notes after the results.", "structure": {"cell": {"a": 29.822, "b": 6.733, "c": 9.532, "beta": 91.77}, "sites": [["Ag", "8f", 0.0289, 0.1014, 0.4054], ["Ag", "8f", 0.1062, 0.15, 0.7025], ["Ag", "8f", 0.1846, 0.1819, 0.9814], ["W", "4e", 0, 0.5645, 0.25], ["W", "8f", 0.1648, 0.3074, 0.344], ["Te", "8f", 0.08, 0.3584, 0.037], ["Te", "8f", 0.2293, 0.3687, 0.6455], ["O", "8f", 0.0296, 0.3053, 0.1482], ["O", "8f", 0.0329, 0.2726, 0.6518], ["O", "8f", 0.0463, 0.4968, 0.8893], ["O", "8f", 0.0828, 0.1156, 0.9465], ["O", "8f", 0.1248, 0.1861, 0.2304], ["O", "8f", 0.1473, 0.4392, 0.8369], ["O", "8f", 0.1499, 0.2374, 0.5163], ["O", "8f", 0.2075, 0.367, 0.1743], ["O", "8f", 0.2091, 0.0567, 0.336], ["O", "8f", 0.2278, 0.4119, 0.4474]], "relaxed_in": "r²SCAN", "starting_structure": "a measured one from the Crystallography Open Database"}, "values": {"filled_shells": {"Ag 4d": {"electrons_per_atom": 9.9, "centre_eV": -1.56, "lower_mark_eV": -3.3, "upper_mark_eV": -0.5}, "W 5d": {"electrons_per_atom": 3.1, "centre_eV": -4.92, "lower_mark_eV": -6.5, "upper_mark_eV": -2.3}, "Te 5s": {"electrons_per_atom": 1.4, "centre_eV": -8.65, "lower_mark_eV": -11.0, "upper_mark_eV": -1.7}, "Te 5p": {"electrons_per_atom": 1.9, "centre_eV": -4.9, "lower_mark_eV": -6.7, "upper_mark_eV": -1.6}, "O 2p": {"electrons_per_atom": 4.9, "centre_eV": -3.46, "lower_mark_eV": -6.1, "upper_mark_eV": -1.2}}, "shares_within_0.3_eV_of_the_valence_band_top_percent": {"Ag 4d": 61, "O 2p": 29, "W 5d": 2, "Te 5p": 2, "the rest": 5}, "shares_within_0.3_eV_of_the_conduction_band_bottom_percent": {"W 5d": 38, "O 2p": 18, "Te 5p": 16, "Ag 4d": 1, "Te 5s": 1, "the rest": 26}, "shares_of_the_highest_filled_state_percent": {"Ag 4d": 59, "O 2p": 34, "W 5d": 1, "Te 5p": 1, "Te 5s": 1, "the rest": 3}, "shares_of_the_lowest_empty_state_percent": {"W 5d": 29, "Te 5p": 16, "O 2p": 14, "Ag 4d": 1, "Te 5s": 1, "the rest": 39}}, "ground_state": {"method": "r²SCAN", "program": "our DFT code", "energy_above_hull_meV_per_atom": 10, "magnetic_order": "none"}, "notes_on_the_results": {"notes": ["The remaining notes are on the crystal's structure and ground state.", "The ground state's band edges weren't searched for again with spin–orbit coupling, so its gap with that may be too wide."]}, "run_times": {"this_property": ["Our DFT code, r²SCAN single point with density of states (66 atoms, 48 k-points, 486-point k-mesh for the density of states): 10 min on 16 vCPUs (AMD EPYC)."]}}